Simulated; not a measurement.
{"formula": "Ca3HfZr2N6", "space_group": "C2/m", "property": "lattice thermal conductivity", "of": {"temperature_K": 300}, "method": {"name": "the phonons' Boltzmann equation with three-phonon, four-phonon and isotope scattering, and wave-like tunnelling between branches, on forces from r²SCAN", "program": "The DFT code, phono3py 4.13 and FourPhonon 1.3, with our own scripts for the force constants", "known_error": "In our test of r²SCAN near 300 K on 44 crystals that are bonded in three dimensions, it lay typically 13% above single crystals' measured values and 50% above polycrystals', and one in ten was off by a factor of 2."}, "notes": ["Hf and Zr are ordered here on sites with like surroundings, over which a real sample may mix them at random. The conductivity is the ordered model's. Scattering by disorder is left out, so the disordered alloy's may be several times lower, above all where it mixes unlike masses.", "The conductivity is a mean over directions, for the perfect lattice as it is at 0 K, whether or not that survives to this temperature.", "The force constants were fitted to the forces in 118 randomly displaced supercells, with Born charges found by perturbation theory with r²SCAN.", "The strongest bonds set the cubic forces' share, which says little of a loosely held atom.", "The carriers' medians are weighted by the heat that each mode carries, and that of the free path needn't be the product of the other two. These medians follow whichever modes still carry the heat, so more scattering can raise them.", "Branches are counted from the lowest at each wavevector.", "The phonons' mesh has 714 wavevectors, and a listed mode's share of the heat is that of all its equivalent wavevectors together. The modes nearest Γ also stand for the longer waves that the mesh misses, so their shares, and those of the lowest frequencies, depend on the mesh.", "Tunnelling between branches is in the conductivity, and is left out of the shares of the heat and of the medians.", "Wavevectors q are in the reciprocal axes of the conventional cell.", "The values leave out spin–orbit coupling."], "structure": {"cell": {"a": 14.691, "b": 3.3, "c": 6.767, "beta": 105.31}, "sites": [["Ca", "2a", 0, 0, 0], ["Ca", "4i", 0.3335, 0, 0.6664], ["Hf", "2c", 0, 0, 0.5], ["Zr", "4i", 0.3337, 0, 0.1672], ["N", "4i", 0.1578, 0, 0.6016], ["N", "4i", 0.1744, 0, 0.0638], ["N", "4i", 0.4927, 0, 0.2718]], "relaxed_in": "r²SCAN", "starting_structure": "a calculated one from the Alexandria database"}, "values": {"conductivity_W_per_m_K": 8.3, "conductivity_by_axis_W_per_m_K": {"a": 7.1, "b": 10, "c": 6.8}, "principal_conductivities_W_per_m_K": [6.0, 8.6, 10], "isotopically_pure_conductivity_W_per_m_K": 8.4, "conductivity_in_100_nm_grains_W_per_m_K": 5.7, "conductivity_by_axis_within_one_100_nm_grain_W_per_m_K": {"a": 4.3, "b": 8.0, "c": 4.2}, "frequency_below_which_heat_is_carried_in_100_nm_grains_cm-1": {"50%": 170, "90%": 355}, "percent_of_heat_by_the_lowest_three_branches_in_100_nm_grains": 37, "lattice_thermal_diffusivity_mm2_per_s": 3.3, "isochoric_heat_capacity_MJ_per_m3_K": 2.5, "heat_carriers": {"median_free_path_nm": 15, "median_speed_km_per_s": 3.7, "median_lifetime_ps": 4.7, "percent_of_heat_capacity_that_carries_half_the_heat": 1.3}, "frequency_below_which_heat_is_carried_cm-1": {"50%": 93, "90%": 311}, "percent_of_heat_by_frequency_cm-1": {"0 to 50": 22, "50 to 100": 30, "100 to 150": 10, "150 to 200": 10, "200 to 250": 11, "250 to 300": 6, "300 to 350": 4, "350 to 400": 4, "over 400": 3}, "percent_of_heat_by_branch": {"1": 10, "2": 26, "3": 19, "4": 4, "5": 2, "6": 3, "7 to 36": 36}, "modes_that_carry_the_most_heat": [{"branch": 2, "at": "q = (1/3, 0, 0)", "equivalent_wavevectors": 2, "frequency_cm-1": 37, "speed_km_per_s": 4.7, "lifetime_ps": 96, "percent_of_heat": 4.1}, {"branch": 3, "at": "q = (0, 0, 1/7)", "equivalent_wavevectors": 2, "frequency_cm-1": 54, "speed_km_per_s": 7.3, "lifetime_ps": 42, "percent_of_heat": 4.0}, {"branch": 3, "at": "q = (1/3, 0, −1/7)", "equivalent_wavevectors": 2, "frequency_cm-1": 69, "speed_km_per_s": 7.0, "lifetime_ps": 40, "percent_of_heat": 3.6}, {"branch": 2, "at": "q = (0, 1/17, 1/7)", "equivalent_wavevectors": 4, "frequency_cm-1": 43, "speed_km_per_s": 4.3, "lifetime_ps": 51, "percent_of_heat": 2.8}, {"branch": 2, "at": "q = (0, 0, 1/7)", "equivalent_wavevectors": 2, "frequency_cm-1": 34, "speed_km_per_s": 4.7, "lifetime_ps": 60, "percent_of_heat": 2.4}, {"branch": 1, "at": "q = (1/3, 0, 0)", "equivalent_wavevectors": 2, "frequency_cm-1": 36, "speed_km_per_s": 4.2, "lifetime_ps": 70, "percent_of_heat": 2.4}, {"branch": 3, "at": "q = (0, 1/17, 0)", "equivalent_wavevectors": 2, "frequency_cm-1": 48, "speed_km_per_s": 7.7, "lifetime_ps": 27, "percent_of_heat": 2.2}, {"branch": 2, "at": "q = (1/3, 1/17, −1/7)", "equivalent_wavevectors": 4, "frequency_cm-1": 51, "speed_km_per_s": 4.4, "lifetime_ps": 32, "percent_of_heat": 1.8}], "heat_capacity_weighted_anharmonic_linewidth_percent_of_frequency": 2.3, "cubic_forces_at_classical_thermal_displacements_percent_of_harmonic": 11, "four_phonon_percent_of_heat_carrying_phonons_scattering": 10, "tunnelling_percent_of_conductivity": 6}, "ground_state": {"method": "r²SCAN", "program": "dft", "energy_above_hull_meV_per_atom": 1, "magnetic_order": "none"}, "notes_on_the_results": {"notes": ["The direction of the lowest principal value lies 35° from c.", "The conductivity would be 13% higher without four-phonon scattering, and 1% lower in the relaxation-time approximation.", "Our own correction for the longest sound waves, which phono3py's mesh samples poorly, gives 14% of the conductivity.", "The grains' walls are taken to scatter every phonon. The conductivity in grains includes 0.49 W/(m K) of tunnelling, which was calculated again with the walls' scattering added to the modes' widths. The values by axis within one grain include tunnelling.", "Tunnelling isn't calculated again for the mean values without four-phonon scattering and with one isotope of each element, but is held at 0.49 W/(m K).", "By the fitted force constants, the lowest optical mode at Γ is 94 cm⁻¹, moving the atoms mostly along b, with 64% of its kinetic energy on Hf and 26% on Zr; and the lowest mode of the waves that double the cell, at q = (1, 0, 1/2), is 71 cm⁻¹, with 52% of its kinetic energy on Hf and 46% on Zr. A mode can be low because its atoms are heavy, so these shares needn't show which atom is held most loosely.", "A separate calculation of its harmonic spectrum, by frozen waves, found no imaginary mode at its own wavevectors.", "The remaining notes are on the crystal's structure and ground state.", "At its size, the gap in r²SCAN is typically 20 to 40% too narrow, by our tests, and can be under half the real one."]}, "run_times": {"this_property": ["Drawing of randomly displaced supercells: 1 s on 4 vCPUs (AMD EPYC).", "r²SCAN single point, 100 runs: from 9 s (36 atoms, 18 k-points) to 26 s (60 atoms, 18 k-points) on 16 vCPUs, summing to 23 min.", "r²SCAN single point, 22 runs: from 20 s (36 atoms, 10 k-points) to 29 s (48 atoms, 2×2×2 k-mesh) on 4 vCPUs (AMD EPYC), summing to 9.1 min.", "r²SCAN DFPT permittivity and Born charges with their ground state (12 atoms, 160 k-points, further k-points of its own for the field's response): 66 s on 16 vCPUs (AMD EPYC).", "phono3py and FourPhonon, phonon Boltzmann transport with three-phonon scattering and randomly sampled four-phonon processes, after a fit of force constants to given forces (12 atoms, 714 three-phonon q-points): 9.5 min on 16 vCPUs (AMD EPYC).", "Together these used 9.6 vCPU-hours."]}}